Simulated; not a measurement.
{"formula": "Na2TlRhO4", "space_group": "P2/m", "property": "relaxed structure and formation energy", "method": {"name": "r²SCAN", "program": "dft", "known_error": "On oxides and halides in our tests, it missed measured formation enthalpies by 0.07 eV per atom and volumes by 1% on average. Its competing phases and elements may have used any of our builds. Put on one zero, their energies agreed within 0.13 meV per atom in nine of ten, but about one magnetic run in fifty ended in another state."}, "notes": ["A learned potential took the relaxation's first steps, and DFT finished it. No distortion of lower symmetry was looked for, except any that an order of spins or orbitals brings, so the crystal may be unstable against one.", "The values with spin–orbit coupling rest on a further run, with no atom moved. All the others leave it out.", "The hull is built from a list of measured and predicted phases of these elements, in the same method. Most of those were relaxed by a learned potential and then loosely by DFT, which in a few left the potential's cell as it was.", "In our tests the cohesive energies of 22 transition metals missed by 0.4 eV per atom on average, and a compound carries its elements' errors in proportion.", "Without spin–orbit coupling, which lowers free atoms of Tl, Pb, Bi and Po, the cohesive energy is too high.", "A label such as Na1 counts that element's sites, in the structure's order.", "The formation energy is relative to bcc Na, hcp Tl, fcc Rh and O₂ molecules.", "Our list of phases has no other structure of this formula, so none was compared."], "caution": "Some of these results are doubtful; see the notes after them.", "values": {"formation_energy_eV_per_atom": -1.254, "energy_above_hull_meV_per_atom": 27, "cohesive_energy_eV_per_atom": 3.88, "band_gap_eV": 1.06, "gap_is_direct": false, "least_direct_gap_eV": 1.26, "density_g_per_cm3": 7.15, "volume_Å3_per_atom": 12.12, "magnetic_order": "none", "formation_energy_with_spin_orbit_eV_per_atom": -1.245, "band_gap_with_spin_orbit_eV": 1.06, "least_direct_gap_with_spin_orbit_eV": 1.26, "dimensions_of_bonding": 3, "is_polar": false, "nearest_neighbours_Å": {"Rh–O": 2.08, "Tl–O": 2.28, "Na–O": 2.33}, "neighbours": {"Na1": "6 O (4 at 2.50 and 2 at 2.55 Å) [NaO₆ octahedron, angles 81 to 99°]", "Na2": "6 O (4 at 2.33 and 2 at 2.35 Å) [NaO₆ octahedron, angles 80 to 100°]", "Tl": "6 O (4 at 2.28 and 2 at 2.30 Å) [TlO₆ octahedron, angles 79 to 101°]", "Rh": "6 O (2 at 2.08 and 4 at 2.10 Å) [RhO₆ octahedron, angles 80 to 100°]", "O1": "1 Rh at 2.08 Å, 2 Tl at 2.28 Å and 3 Na (2 at 2.33 and 1 at 2.55 Å)", "O2": "2 Rh at 2.10 Å, 1 Tl at 2.30 Å and 3 Na (1 at 2.35 and 2 at 2.50 Å)"}, "shortest_distances_of_other_pairs_Å": {"Na–Na": 3.23, "Tl–Tl": 3.23, "Rh–Rh": 3.23, "Na–Tl": 3.24, "Na–Rh": 3.24, "Tl–Rh": 3.27}, "lowest_mixture_of_other_formulas": [{"formula": "NaRhO2", "space_group": "R-3m", "share_of_atoms": 0.5, "formation_energy_eV_per_atom": -1.351, "structure_is_from": "the Materials Project"}, {"formula": "NaTlO2", "space_group": "R-3m", "share_of_atoms": 0.5, "formation_energy_eV_per_atom": -1.212, "structure_is_from": "the Materials Project"}], "energy_above_that_mixture_meV_per_atom": 27}, "structure": {"cell": {"a": 5.619, "b": 3.229, "c": 5.681, "beta": 109.8}, "sites": [["Na", "1a", 0, 0, 0], ["Na", "1f", 0, 0.5, 0.5], ["Tl", "1e", 0.5, 0.5, 0], ["Rh", "1g", 0.5, 0, 0.5], ["O", "2m", 0.2818, 0, 0.7305], ["O", "2n", 0.2963, 0.5, 0.2902]], "relaxed_in": "r²SCAN", "before_relaxation": {"source": "a calculated one from the Alexandria database", "space_group": "P2/m", "cell": {"a": 5.713, "b": 3.278, "c": 5.788, "beta": 109.93}, "sites": [["Na", "1a", 0, 0, 0], ["Na", "1f", 0, 0.5, 0.5], ["Tl", "1e", 0.5, 0.5, 0], ["Rh", "1g", 0.5, 0, 0.5], ["O", "2m", 0.2833, 0, 0.7283], ["O", "2n", 0.2983, 0.5, 0.2925]]}}, "notes_on_the_results": {"notes": ["Through its 6 O, Na1 shares edges with 6 Na, 4 Tl and 2 Rh, and corners with 6 Rh. Through its 6 O, Na2 shares edges with 6 Na, 2 Tl and 4 Rh, and corners with 6 Tl. Through its 6 O, Tl shares edges with 6 Na, 2 Tl and 4 Rh, and corners with 6 Na. Through its 6 O, Rh shares edges with 6 Na, 4 Tl and 2 Rh, and corners with 6 Na.", "No moments survive from a start with parallel spins.", "The band gap is indirect, from the zone-boundary point k = (0.5, 0, −0.5) to Γ. The least direct gap lies at Γ. Here k is in the reciprocal axes of the conventional cell.", "In our tests on compounds of Rh, Ir, Pd, Pt or Au with oxygen or a halogen, so narrow a gap in r²SCAN was typically 45 to 65% narrower than HSE06's, which may itself be too wide."]}, "run_times": {"relaxation_and_ground_state": ["The learned potential PET-MAD, first guess at the structure, which DFT may not use (8 atoms): 12 s on 4 vCPUs (AMD EPYC).", "r²SCAN single point, 3 runs (8 atoms): from 7 s (54 k-points) to 21 s (384 k-points) on 4 vCPUs (Intel Xeon), summing to 42 s.", "r²SCAN relaxation (8 atoms, 96 k-points, 6 steps): 19 s on 4 vCPUs (Intel Xeon).", "r²SCAN single point with band energies, 2 runs (8 atoms, 96 k-points): 9 s (bands at 10 k-points) and 22 s (bands at 184 k-points) on 4 vCPUs (Intel Xeon).", "r²SCAN+SOC single point with band energies (8 atoms, 54 k-points, bands at 12 k-points): 16 s on 4 vCPUs (Intel Xeon).", "Together these used 8.0 vCPU-minutes."]}}